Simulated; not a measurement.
{"formula": "Co2C", "space_group": "Pnnm", "property": "core-level shift in X-ray photoemission", "of": {"line": "Co 2p", "reference": "CoTe₂, in space group 164"}, "method": {"name": "r²SCAN without spin–orbit coupling, with a core electron lifted to the Fermi level on one atom in a supercell of 48 atoms, and the valence electrons relaxed (ΔSCF). Our own script subtracts the reference crystal's result", "program": "VASP 6.6.1", "known_error": "Our only tests on magnets were ten lines of Fe, Co, Ni, NiO, Co₃Sn₂S₂, CuBi₂O₄ and VN (to which r²SCAN gives moments), of which divalent Cu's lay 1.5 eV below the measured one, and the others from 0.7 below to 0.4 above, while in ionic oxides without moments most lines were about 1 eV too high."}, "notes": ["A positive shift is a higher binding energy than the reference's. The initial-state part is from the level's depth in the ground state, and the screening part is positive where the hole is screened less well than in the reference. Satellites, vibrations and surfaces are left out.", "The level's depth is from the crystal's own cell, and the screening part from two runs of the supercell with the same settings, with the hole and without. There the hole's atom is a species of its own, and the others may have softer PAW files.", "The reference was calculated at its structure as relaxed in r²SCAN+rVV10.", "The remaining notes are on the crystal's structure and ground state.", "r²SCAN puts the magnetic metals Cr, Fe and Co too low in energy beside many of their compounds, so one that has been made can seem unstable, most of all where that element is among its competing phases.", "r²SCAN can give a metal moments that are too large, or that the real one lacks, and can choose the wrong order."], "caution": "Some of these results are doubtful; see the notes after them.", "structure": {"cell": {"a": 4.293, "b": 4.41, "c": 2.855}, "sites": [["Co", "4g", 0.2591, 0.3469, 0], ["C", "2a", 0, 0, 0]], "relaxed_in": "r²SCAN", "starting_structure": "a measured one from the Crystallography Open Database"}, "values": {"binding_energy_from_the_fermi_level_eV": 778.22, "binding_energy_shift_eV": 0.16, "initial_state_part_eV": 0.5, "screening_part_eV": -0.34, "counted_from": "the Fermi level", "reference_counted_from": "the Fermi level"}, "ground_state": {"method": "r²SCAN", "program": "our DFT code", "energy_above_hull_meV_per_atom": 251, "magnetic_order": "antiferromagnetic"}, "notes_on_the_results": {"notes": ["The spins were started in the crystal's antiferromagnetic order. The reference, CoTe₂, is calculated with no moments allowed, so any shift includes what the moments themselves do. The calculated moment on Co, if it is real, would split the line into a multiplet. That is left out, since the level is averaged over both spins, so a spectrum's tallest peak may lie elsewhere. The hole changes its atom's valence moment from 0.7 to 0.1 μB. A real line then has satellites, and this is the energy of its best screened part."]}, "run_times": {"this_property": ["VASP, r²SCAN ground state with its core levels, 2 runs: 1.7 min (6 atoms, 1,536 k-points, spin-polarised) and 1.9 min (3 atoms, 3,600 k-points) on 16 vCPUs (AMD EPYC).", "VASP, r²SCAN ΔSCF core-level binding energy from a ground state and a core-hole run, 2 runs: 18 min (54 atoms, 25 k-points) and 33 min (48 atoms, 4×4×4 k-mesh, spin-polarised) on 16 vCPUs (AMD EPYC).", "Together these used 15 vCPU-hours.", "Its runs, timed or not, include those on its reference."]}}